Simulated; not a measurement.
{"formula": "AgCuHgSiSe4", "space_group": "I-4", "property": "Seebeck coefficient against doping and temperature", "of": {"carriers": "holes"}, "method": {"name": "Boltzmann equation at a constant relaxation time, on HSE06's bands with spin–orbit coupling, as our own script fitted them to its levels and r²SCAN's", "program": "The DFT code and BoltzTraP2 26.3.1", "known_error": "In our tests on five undoped semimetals at 300 K, it had the wrong sign in two, and missed the measured coefficients by 8 to 79 μV/K, while it gave another, Fe₂VAl, a false gap of about 1 eV. In later tests with the DFT code on ScAs and WSi₂, whose bands overlap by over 1 eV, it had the right signs, and missed their small coefficients by up to 7 μV/K. In our tests on 16 doped crystals with gaps under 1 eV in r²SCAN, it missed 66 measured coefficients by 20 μV/K in the median, and nine in ten by under 70."}, "notes": ["BoltzTraP2 interpolated the bands from 246 k-points that symmetry leaves distinct, and misses further points near the edges by about 1 meV.", "Each mass is that of one parabolic band with as many holes and the same conductivity or Seebeck coefficient. Those are of the holes alone, and count the undoped crystal's own among them.", "The values without an axis are for grains of all orientations side by side.", "While one sign of carrier conducts, the coefficient depends on how the relaxation time changes with energy, and not on its length. The second set of values has scattering in proportion to the density of states, which in doped crystals missed measurements by more, nearly always falling short, and sometimes had the wrong sign.", "Doping only moves the Fermi level in the static crystal's bands, which is crude at 10²¹ per cm³. Phonon drag and polarons are left out, and whether the crystal can be so doped or so heated isn't calculated.", "The remaining notes are on the crystal's structure and ground state.", "r²SCAN puts Cu's and Ag's filled d levels too high, so such a compound's gap is typically 0.6 to 1.1 eV too narrow, and can close."], "caution": "Some of these results are doubtful; see the notes after them.", "structure": {"cell": {"a": 5.864, "c": 11.209}, "sites": [["Ag", "2a", 0, 0, 0], ["Cu", "2b", 0, 0, 0.5], ["Hg", "2c", 0, 0.5, 0.25], ["Si", "2d", 0, 0.5, 0.75], ["Se", "8g", 0.2034, 0.2641, 0.6251]], "relaxed_in": "r²SCAN", "starting_structure": "a calculated one from the Open Quantum Materials Database"}, "values": {"net_doping_per_cm3": [1e+18, 1e+19, 1e+20, 1e+21], "seebeck_coefficient_microvolt_per_K": {"300 K": [518, 326, 162, 78], "600 K": [661, 464, 278, 138], "900 K": [423, 540, 350, 179]}, "seebeck_coefficient_with_scattering_by_density_of_states_microvolt_per_K": {"300 K": [401, 218, 87, 5], "600 K": [519, 343, 165, 40], "900 K": [-486, 254, 230, 81]}, "seebeck_coefficient_by_axis_microvolt_per_K": {"a": {"300 K": [516, 325, 162, 83], "600 K": [664, 468, 283, 144], "900 K": [413, 544, 355, 183]}, "c": {"300 K": [522, 328, 161, 66], "600 K": [654, 457, 269, 124], "900 K": [445, 529, 339, 169]}}, "conductivity_over_relaxation_time_1e18_per_ohm_m_s": {"300 K": [0.036, 0.36, 3.5, 30], "600 K": [0.032, 0.32, 3.2, 28], "900 K": [0.038, 0.28, 2.8, 25]}, "conductivity_over_relaxation_time_by_axis_1e18_per_ohm_m_s": {"a": {"300 K": [0.036, 0.35, 3.4, 31], "600 K": [0.032, 0.32, 3.2, 29], "900 K": [0.039, 0.29, 2.8, 26]}, "c": {"300 K": [0.037, 0.36, 3.5, 30], "600 K": [0.032, 0.32, 3.2, 26], "900 K": [0.035, 0.27, 2.6, 22]}}, "undoped_seebeck_coefficient_microvolt_per_K": {"600 K": -488, "900 K": -319}, "undoped_seebeck_coefficient_with_scattering_by_density_of_states_microvolt_per_K": {"600 K": -662, "900 K": -424}, "undoped_seebeck_coefficient_by_axis_microvolt_per_K": {"a": {"600 K": -502, "900 K": -330}, "c": {"600 K": -454, "900 K": -292}}, "undoped_conductivity_over_relaxation_time_1e18_per_ohm_m_s": {"600 K": 0.0017, "900 K": 0.047}, "undoped_conductivity_over_relaxation_time_by_axis_1e18_per_ohm_m_s": {"a": {"600 K": 0.0018, "900 K": 0.05}, "c": {"600 K": 0.0015, "900 K": 0.04}}, "undoped_carriers_of_each_sign_per_cm3": {"600 K": 7000000000000000.0, "900 K": 2.2e+17}, "fermi_level_below_the_valence_band_top_eV": {"300 K": [-0.08, -0.01, 0.07, 0.22], "600 K": [-0.23, -0.11, 0.01, 0.19], "900 K": [-0.43, -0.25, -0.07, 0.15]}, "conductivity_mass_in_electron_masses": {"300 K": [0.78, 0.79, 0.82, 0.92], "600 K": [0.87, 0.87, 0.89, 1.0], "900 K": [1.0, 1.0, 1.0, 1.1]}, "seebeck_mass_in_electron_masses": {"300 K": [1.2, 1.3, 1.5, 2.7], "600 K": [1.8, 1.9, 2.0, 2.7], "900 K": [2.3, 2.3, 2.3, 2.7]}, "highest_power_factor_over_relaxation_time_1e10_W_per_m_K2_s": {"300 K": 18, "600 K": 53, "900 K": 79}, "doping_at_that_power_factor_per_cm3": {"300 K": 1e+21, "600 K": 1e+21, "900 K": 1e+21}, "seebeck_coefficient_at_that_power_factor_microvolt_per_K": {"300 K": 78, "600 K": 138, "900 K": 179}, "with_a_coefficient_of_at_least_100_microvolt_per_K": {"highest_power_factor_over_relaxation_time_1e10_W_per_m_K2_s": {"300 K": 13}, "doping_at_that_power_factor_per_cm3": {"300 K": 4e+20}, "seebeck_coefficient_at_that_power_factor_microvolt_per_K": {"300 K": 100}}, "gap_of_these_bands_eV": 0.8}, "ground_state": {"method": "r²SCAN", "program": "dft", "energy_above_hull_meV_per_atom": 8, "magnetic_order": "none"}, "notes_on_the_results": {"notes": ["The bands are r²SCAN's, corrected by a fit to HSE06's own levels at 51 k-points. Near the edges the fit misses a point that is left out of it by about 8 meV, on average.", "The bands have a gap of 0.80 eV, against a gap of 0.14 eV in r²SCAN with spin–orbit coupling. HSE06 was made self-consistent on a thin k-mesh, which can widen a narrow gap by about 0.05 eV.", "Within 0.3 eV of their top, the valence bands have maxima at Γ (one valley), at Γ (one valley, 0.03 eV lower), at the zone-boundary point k = (0.5, 0.5, 0) (one valley, with one spin, 0.21 eV lower), at the zone-boundary point k = (0.5, 0.5, 0) (2 valleys, with one spin, 0.21 eV lower) and further off at other points. Here k is in the reciprocal axes of the conventional cell. Valleys with a barrier of under 15 meV between them count as one. Where the coupling parts the spins, a valley that is named for a point may lie beside it.", "The undoped crystal's own electrons and holes change the coefficient by 10 μV/K or more up to 10¹⁸ per cm³ at 900 K, and the second set's often at heavier doping and lower temperature too. Those values hang on the gap, and on giving electrons and holes the same relaxation time.", "The undoped values hang on the gap, and the coefficient above all on the assumption that electrons and holes have the same relaxation time. At 600 K they hold only for a perfect crystal, since a real one's defects can outnumber so few carriers. At 300 K the gap is too wide for the sums to give them.", "The highest power factor is sought among the dopings of 10¹⁷ to 10²¹ per cm³ that give the coefficient the carriers' own sign, and leave the Fermi level within 0.5 eV of the gap. At 300, 600 and 900 K it is still rising at one of those limits. At 300 K its coefficient is under 100 μV/K in size, so the carriers' own conduction of heat would leave a poor thermoelectric."]}, "run_times": {"this_property": ["r²SCAN+SOC single point with band energies, 9 runs (8 atoms, 5×5×5 k-mesh): from 14 s (bands at 15 k-points) to 39 s (bands at 83 k-points) on 16 vCPUs, summing to 3.6 min.", "Gaussian-process model of a hybrid's correction to the bands, 4 runs: 1 to 2 s each on 4 vCPUs (AMD EPYC), summing to 7 s.", "HSE06+SOC single point with band energies, 3 runs (8 atoms, 16 k-points, light settings): from 2.8 min (bands at 14 k-points) to 3.9 min (bands at 18 k-points) on 16 vCPUs (AMD EPYC), summing to 10 min.", "BoltzTraP2, band interpolation and Boltzmann transport (8 atoms, 10 bands, 246 irreducible k-points): 11 s on 4 vCPUs (AMD EPYC).", "BoltzTraP2, band interpolation and search for valleys (8 atoms, 10 bands, 246 irreducible k-points): 10 s on 4 vCPUs (AMD EPYC).", "Together these used 3.7 vCPU-hours."]}}